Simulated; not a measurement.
{"formula": "SrCuTeF", "space_group": "P4/nmm", "property": "Seebeck coefficient against doping and temperature", "of": {"carriers": "electrons"}, "method": {"name": "Boltzmann equation at a constant relaxation time, on HSE06's bands with spin–orbit coupling, as our own script fitted them to its levels and r²SCAN's", "program": "The DFT code and BoltzTraP2 26.3.1"}, "notes": ["BoltzTraP2 interpolated the bands from 171 k-points that symmetry leaves distinct, and misses further points near the edges by about 1 meV.", "Each mass is that of one parabolic band with as many electrons and the same conductivity or Seebeck coefficient.", "The values without an axis are for grains of all orientations side by side.", "While one sign of carrier conducts, the coefficient depends on how the relaxation time changes with energy, and not on its length. The second set of values has scattering in proportion to the density of states, which in doped crystals missed measurements by more, nearly always falling short, and sometimes had the wrong sign.", "Doping only moves the Fermi level in the static crystal's bands, which is crude at 10²¹ per cm³. Phonon drag and polarons are left out, and whether the crystal can be so doped or so heated isn't calculated.", "The remaining notes are on the crystal's structure and ground state.", "r²SCAN puts Cu's and Ag's filled d levels too high, so such a compound's gap is typically 0.6 to 1.1 eV too narrow, and can close.", "With spin–orbit coupling a gap in r²SCAN is usually too narrow, so it needn't be nearer the real one than the gap without."], "caution": "Some of these results are doubtful; see the notes after them.", "values": {"net_doping_per_cm3": [1e+18, 1e+19, 1e+20, 1e+21], "seebeck_coefficient_microvolt_per_K": {"300 K": [-379, -192, -70, -41], "600 K": [-487, -294, -139, -82], "900 K": [-571, -376, -207, -118]}, "seebeck_coefficient_with_scattering_by_density_of_states_microvolt_per_K": {"300 K": [-324, -141, -23, -4], "600 K": [-413, -220, -61, -4], "900 K": [-472, -277, -102, -11]}, "seebeck_coefficient_by_axis_microvolt_per_K": {"a": {"300 K": [-378, -191, -69, -42], "600 K": [-485, -293, -139, -82], "900 K": [-570, -375, -206, -116]}, "c": {"300 K": [-386, -198, -81, -34], "600 K": [-498, -305, -145, -88], "900 K": [-579, -383, -210, -134]}}, "conductivity_over_relaxation_time_1e18_per_ohm_m_s": {"300 K": [0.079, 0.77, 6.6, 51], "600 K": [0.071, 0.7, 6.3, 50], "900 K": [0.064, 0.64, 5.9, 47]}, "conductivity_over_relaxation_time_by_axis_1e18_per_ohm_m_s": {"a": {"300 K": [0.11, 1.0, 8.8, 69], "600 K": [0.095, 0.94, 8.4, 67], "900 K": [0.085, 0.85, 7.9, 63]}, "c": {"300 K": [0.024, 0.23, 2.3, 15], "600 K": [0.023, 0.23, 2.2, 16], "900 K": [0.022, 0.21, 2.1, 16]}}, "fermi_level_above_the_conduction_band_bottom_eV": {"300 K": [-0.05, 0.02, 0.16, 0.47], "600 K": [-0.16, -0.03, 0.14, 0.45], "900 K": [-0.3, -0.12, 0.1, 0.42]}, "conductivity_mass_in_electron_masses": {"300 K": [0.36, 0.37, 0.42, 0.55], "600 K": [0.4, 0.4, 0.44, 0.56], "900 K": [0.44, 0.44, 0.48, 0.6]}, "seebeck_mass_in_electron_masses": {"300 K": [0.41, 0.42, 0.52, 1.4], "600 K": [0.47, 0.49, 0.59, 1.4], "900 K": [0.61, 0.62, 0.73, 1.5]}, "highest_power_factor_over_relaxation_time_1e10_W_per_m_K2_s": {"300 K": 8.6, "600 K": 34, "900 K": 66}, "doping_at_that_power_factor_per_cm3": {"300 K": 1e+21, "600 K": 1e+21, "900 K": 1e+21}, "seebeck_coefficient_at_that_power_factor_microvolt_per_K": {"300 K": -41, "600 K": -82, "900 K": -118}, "with_a_coefficient_of_at_least_100_microvolt_per_K": {"highest_power_factor_over_relaxation_time_1e10_W_per_m_K2_s": {"300 K": 3.2, "600 K": 17}, "doping_at_that_power_factor_per_cm3": {"300 K": 3e+19, "600 K": 3e+20}, "seebeck_coefficient_at_that_power_factor_microvolt_per_K": {"300 K": -115, "600 K": -100}}, "gap_of_these_bands_eV": 2.35}, "structure": {"origin_choice": 2, "cell": {"a": 4.24, "c": 9.206}, "sites": [["Sr", "2c", 0.25, 0.25, 0.3542], ["Cu", "2a", 0.75, 0.25, 0], ["Te", "2c", 0.25, 0.25, 0.8262], ["F", "2b", 0.75, 0.25, 0.5]], "relaxed_in": "r²SCAN", "starting_structure": "a calculated one from the Materials Project"}, "ground_state": {"method": "r²SCAN", "program": "dft", "energy_above_hull_meV_per_atom": 11, "magnetic_order": "none"}, "notes_on_the_results": {"notes": ["The bands are r²SCAN's, corrected by a fit to HSE06's own levels at 52 k-points. Near the edges the fit misses a point that is left out of it by about 7 meV, on average.", "The bands have a gap of 2.35 eV, against a gap of 1.69 eV in r²SCAN with spin–orbit coupling.", "Within 0.3 eV of their bottom, the conduction bands have minima at Γ (one valley) and at Γ (one valley, 0.17 eV higher).", "The highest power factor is sought among the dopings of 10¹⁷ to 10²¹ per cm³ that give the coefficient the carriers' own sign, and leave the Fermi level within 0.5 eV of the gap. At 300, 600 and 900 K it is still rising at one of those limits. At 300 and 600 K its coefficient is under 100 μV/K in size, so the carriers' own conduction of heat would leave a poor thermoelectric."], "on_the_method": {"known_error": "In our only tests with gaps over 1 eV in r²SCAN, on three oxides and TiCoSb, whose gaps reach 2.2 eV, it fell short of all 14 measured coefficients, typically by a third."}}, "run_times": {"this_property": ["r²SCAN+SOC single point with band energies, 3 runs (8 atoms, 64 k-points): from 11 s (bands at 40 k-points) to 16 s (bands at 72 k-points) on 16 vCPUs (AMD EPYC), summing to 42 s.", "r²SCAN+SOC single point with band energies, 3 runs (8 atoms, 64 k-points): from 15 s (bands at 7 k-points) to 19 s (bands at 10 k-points) on 4 vCPUs (AMD EPYC), summing to 50 s.", "Gaussian-process model of a hybrid's correction to the bands, 4 runs: 1 to 2 s each on 4 vCPUs (AMD EPYC), summing to 6 s.", "HSE06+SOC single point with band energies, 3 runs (8 atoms, 32 k-points, light settings): from 90 s (bands at 12 k-points) to 94 s (bands at 18 k-points) on 16 vCPUs (AMD EPYC), summing to 4.6 min.", "BoltzTraP2, band interpolation and Boltzmann transport (8 atoms, 7 bands, 171 irreducible k-points): 4 s on 4 vCPUs (AMD EPYC).", "BoltzTraP2, band interpolation and search for valleys (8 atoms, 7 bands, 171 irreducible k-points): 3 s on 4 vCPUs (AMD EPYC).", "Together these used 89 vCPU-minutes."]}}